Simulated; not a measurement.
{"formula": "MgSn2O3", "space_group": "Pnma", "property": "point defect", "of": {"defect": "Sb on Sn's site", "site": ["Sn", "4c", 0.3571, 0.25, 0.8326]}, "method": {"name": "DD-RSH-CAM supercell at one k-point, with the atoms held where r²SCAN left them after a search in PBEsol, and corrected for its size", "program": "Our DFT code for the hybrid's energies, with VASP 6.6.1 for the search and the defect's orbitals, our DFT code for the band gap and the permittivities, and pydefect 0.10.1 for the correction", "known_error": "Seventeen donors' levels were 0.19 eV from measured ones on average, but the six deeper than 0.1 eV were 0.4 off and the worst 1.7. Those checks against measurement, and any on this hybrid's levels in the notes, took its energies from VASP, and weren't repeated with our DFT code's, which are used here."}, "notes": ["No charge more positive than +1 was calculated, so this Sb was never pentavalent, and a level may be missing low in the gap. Only the nearest neighbours are listed, so longer bonds may be left out.", "In our tests on nine oxides of Zn, Cd or main-group metals, DD-RSH-CAM's gap was always wider than the measured one, by 0.7 eV on average. So this gap may be too wide, and levels may lie nearer one edge or both than is given.", "The remaining notes are on the crystal's structure and ground state.", "The gap in r²SCAN is typically 20 to 30% too narrow, by our tests."], "caution": "Some of these results are doubtful; see the notes after them.", "values": {"host_band_gap_eV": 1.89, "stable_charges": [1, -1, -3], "further_charges_may_be_stable": true, "transition_levels": [{"charges": "+1/-1", "above_valence_band_eV": 1.56, "below_conduction_band_eV": 0.33}, {"charges": "-1/-3", "above_valence_band_eV": 1.67, "below_conduction_band_eV": 0.21}]}, "structure": {"cell": {"a": 6.298, "b": 3.62, "c": 16.485}, "sites": [["Mg", "4c", 0.2205, 0.25, 0.1681], ["Sn", "4c", 0.2677, 0.25, 0.5037], ["Sn", "4c", 0.3571, 0.25, 0.8326], ["O", "4c", 0.0409, 0.25, 0.2675], ["O", "4c", 0.088, 0.25, 0.0513], ["O", "4c", 0.1771, 0.25, 0.6346]], "relaxed_in": "r²SCAN", "starting_structure": "a calculated one from the Open Quantum Materials Database"}, "ground_state": {"method": "r²SCAN", "program": "our DFT code", "energy_above_hull_meV_per_atom": 101, "magnetic_order": "none"}, "notes_on_the_results": {"notes": ["Charges from +1 to −3 were calculated, in a supercell of 96 atoms whose images lie 9.6 Å apart. There, at one mean-value k-point, away from Γ, VASP relaxed 20 defect structures with PBEsol, and then, with r²SCAN, the best at each charge that the defect held. A relaxation stops, often at its first step in the second functional, once it is predicted to gain under 4 meV more in the first or 8 meV in the second, and that gain is counted. One that runs out of steps may have up to 50 meV left. The size correction (after Kumagai and Oba) uses a static permittivity of 12 to 20 by axis. Of two sites it is on the one that is lowest at a charge of +1, by 0.01 eV in PBEsol. Its other charges were started only there, and on another site its levels may differ.", "VASP then ran DD-RSH-CAM on six of the defect's structures and on the perfect cell, with the atoms held. Those are the states that were stable in r²SCAN or might become so, and the hybrid hasn't tested any other charge. The valence-band top is the perfect cell's highest level, moved by r²SCAN's step from its k-point to the true top, and the gap of 1.9 eV is DD-RSH-CAM's by our DFT code. These values leave out spin–orbit coupling, which hardly changes the ground state's gap. DD-RSH-CAM's share of exact exchange falls from 100% at short range to 16% at long range, which is the inverse of the crystal's electronic permittivity, and is half way between at 0.4 Å. Our DFT code then ran each of VASP's DD-RSH-CAM supercells again, with its own PAW files, starting from VASP's spins, and sought no other spin. The hybrid's energies and forces, the potentials for its size corrections and the perfect cell's levels are all our DFT code's. VASP's runs give only the shapes and heights of the defect's orbitals, which decide whether a state counts, and the atoms' shares of the spin.", "As the Fermi level rises through the gap, the defect's charge goes from +1 to −1, then −3. (+1/−1) lies 1.56 eV above the valence-band top and 0.33 eV below the conduction-band bottom. It takes more than one electron at once, but there the charge 0 lies 0.00 eV higher, so near that a negative U isn't shown. (−1/−3) lies 1.67 eV above the valence-band top and 0.21 eV below the conduction-band bottom. It takes more than one electron at once (negative U), and there the charge −2 lies 0.29 eV higher.", "Counting from the valence-band top, the study from r²SCAN's energies, in HSE06's gap of 1.6 eV, has (+1/0) at 1.16 eV; (0/−1) at 1.34 eV; (−1/−3) at 1.38 eV. That puts (+1/0) 0.46 eV, (0/−1) 0.29 eV and (−1/−3) 0.24 eV below HSE06's conduction-band bottom. That study's energy at a charge of 0 isn't plain r²SCAN's, whose self-interaction tends to spread a carrier. The trapped electron's energy is taken from its orbital, as calculated in the same structure without that carrier. Not all of that study's levels are settled. That study's figures are by VASP.", "At a charge of +1, it has 3 O at 1.99 to 2.05 Å, where Sn had 3 O at 2.09 to 2.20 Å. At a charge of −1, it has 2 O at 2.06 to 2.12 Å, where Sn had 3 O at 2.09 to 2.20 Å (of which 1 O is now 3.23 Å away), and one O atom has moved 0.8 Å away from the defect's site. At a charge of −3, it has 1 O at 2.13 Å, where Sn had 3 O at 2.09 to 2.20 Å (of which 2 O are now 3.20 to 3.24 Å away), and lies 0.3 Å off the site, and 2 O atoms have moved 0.8 to 0.9 Å away from the defect's site.", "At a charge of +1, DD-RSH-CAM leaves a force of 1.3 eV/Å, net of any in the perfect cell, on an atom, so that state might gain up to some tenths of an eV by relaxing. With self-interaction taken out, the study in r²SCAN traps an electron 0.46 eV from the conduction-band bottom, at a charge of 0. Methods can differ by half an eV or more on such a carrier, even on one structure.", "That near the conduction-band bottom, and at so high a charge, (−1/−3) may not lie in the gap at all, given the error of the correction for the cell's size."]}, "run_times": {"this_property": ["Our DFT code, r²SCAN DFPT permittivity and Born charges with their ground state (24 atoms, 48 k-points, 108-point k-mesh for the density and further k-points of its own for the field's response): 3.6 min on 4 vCPUs (AMD EPYC 9R05).", "Our DFT code, RPA@r²SCAN dielectric matrix at one q-point with its ground state (24 atoms, 4 k-points, 1,568 empty bands, 150 eV screening cutoff): 1.7 min on 16 vCPUs (AMD EPYC).", "Our DFT code, DD-RSH-CAM single point (24 atoms, 64 k-points): 70 s on 32 vCPUs (AMD EPYC).", "Our DFT code, DD-RSH-CAM's screened stand-in single point with band energies (24 atoms, 64 k-points, bands at 1 k-point): 4.3 min on 32 vCPUs (Intel Xeon).", "Our DFT code, r²SCAN single point (24 atoms, 30 k-points): 14 s on 4 vCPUs (AMD EPYC).", "Our DFT code, HSE06 single point with band energies (24 atoms, 64 k-points, bands at 1 k-point): 2.7 min on 32 vCPUs (AMD EPYC).", "Our DFT code, r²SCAN single point with band energies (24 atoms, 64 k-points, bands at 4 k-points): 30 s on 4 vCPUs (AMD EPYC).", "Our DFT code, r²SCAN DFPT Γ-point phonons, permittivity and Born charges with their ground state (24 atoms, 48 k-points, 231-point k-mesh for the density and further k-points of its own for the field's response): 4.8 min on 16 vCPUs (AMD EPYC).", "pydefect, finite-size charge corrections, 36 runs: 2 to 7 s each on 4 vCPUs, summing to 1.9 min.", "Our DFT code, DD-RSH-CAM single point of a supercell, 7 runs (96 atoms, 1 k-point): from 6.3 min to 17 min (spin-polarised) on 4 vCPUs (Intel Xeon), summing to 74 min.", "Its runs, timed or not, include those on the perfect crystal, and the semilocal search for the defect's structures."]}}